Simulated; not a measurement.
{"formula": "EuNpO4", "space_group": "R-3m", "property": "Bader charges", "method": {"name": "r²SCAN+U (U = 1 eV on Np), with Bader's analysis of the density", "program": "our DFT code", "known_error": "In our tests on over 100 crystals, our DFT code's and VASP's mean charges of an element differed by 0.01 e in the median, and by about 0.3 e at most, in perchlorates, where our DFT code's match a calculation with all the electrons."}, "notes": ["A Bader charge is not an oxidation state: in a salt it's usually smaller, and in an alloy it also counts how the atoms share the space.", "Our own script averages the atoms' charges, and gives any maximum of the density on a bond between two like atoms of a non-metal or metalloid to those atoms.", "Electrons between the atoms, as in an electride, count as an atom's unless the density has a maximum there.", "The values leave out spin–orbit coupling.", "The remaining notes are on the crystal's structure and ground state.", "r²SCAN can make the volume of a compound of divalent Eu 5% too small. It also binds trivalent Eu too weakly, by about 0.6 eV for each Eu atom beyond its usual error, in our test against measurement.", "The ground state's moments on neptunium are the spins alone, without the orbital moments that spin–orbit coupling brings. The real moments on neptunium, and their order, may be quite different, or they may vanish.", "An order of f orbitals can distort a crystal far more here than it really does.", "r²SCAN+U can choose the wrong magnetic order, or give one to a crystal that really has none."], "caution": "The crystal's structure or ground state is in some doubt; see the notes after the results.", "structure": {"cell": {"a": 3.9, "c": 17.916}, "sites": [["Eu", "3a", 0, 0, 0], ["Np", "3b", 0, 0, 0.5], ["O", "6c", 0, 0, 0.1328], ["O", "6c", 0, 0, 0.3831]], "relaxed_in": "r²SCAN+U (U = 1 eV on Np)", "starting_structure": "a calculated one, made by putting other elements into a structure from the Materials Project or the Crystallography Open Database and relaxing it with the learned potential PET-OMat"}, "values": {"mean_charges_e": {"Eu": 2.09, "Np": 2.74, "O": -1.21}, "mean_basin_volumes_Å3": {"Eu": 14.6, "Np": 14.4, "O": 12.4}}, "ground_state": {"method": "r²SCAN+U", "program": "our DFT code", "energy_above_hull_meV_per_atom": 0, "magnetic_order": "ferromagnetic"}, "notes_on_the_results": {"notes": ["The remaining notes are on the crystal's structure and ground state.", "Its Eu has a moment of about 6 μB, which marks it as trivalent, or nearly so. The real trivalent ion has no moment in its ground state, since its orbital moment, which is left out here, cancels its spin. r²SCAN+U also puts its one empty majority-spin 4f level at or just above the Fermi level, which closes any real gap or makes it far too narrow.", "The gap depends on the magnetic order: on the k-points of the final runs in r²SCAN+U, an order with opposed spins at +4.3 meV per Eu or Np atom has a gap of about 0.3 eV, where the given order has none.", "An order of the f orbitals strains the crystal by up to 1.4% and shifts atoms by up to 0.02 Å, which is averaged out in the structure that is given.", "r²SCAN puts europium's filled 4f states too high, which often closes a gap, and then makes its magnetic order unreliable. In that functional the crystal's electrons nearly fill whole bands, so the real one may well be a semiconductor.", "Spin–orbit coupling takes the ground state's density of states at the Fermi level from 0.21 to 0.26 per eV per atom."]}, "run_times": {"this_property": ["Our DFT code, r²SCAN+U single point with Bader charges (6 atoms, 1,280 k-points, spin-polarised): 47 s on 16 vCPUs (AMD EPYC)."]}}